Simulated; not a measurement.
{"formula": "BaLaCdTaO6", "space_group": "Cm", "property": "orbital make-up of the electronic states", "method": {"name": "r²SCAN, with Löwdin's projections of the states", "program": "our DFT code", "known_error": "In our tests on 61 crystals, our DFT code and VASP agreed within 0.05 eV on a centre and 1 point on a share nine times in ten, but another choice of orbitals often changes a share by 10 to 60% of itself, and typically moves a centre by 0.1 eV, or by 0.3 for an early metal's d and 0.7 for a metal's p."}, "notes": ["Our DFT code projects the states on free atoms' orbitals, made orthogonal by Löwdin's method, and our own script averages over energy, so counts and shares are approximate.", "A shell's centre is the mean energy of the middle 80% of its filled states, over all its element's atoms, and its marks are the means around their 10% and 90% points. Its count includes its share of the bonds, so a formally empty shell has one too.", "What a shell has below the lowest energy that is counted, as in the 2s bands of N, O and F, is left out, so its count can be short.", "In our tests against measurement (in arXiv:1505.05245 and arXiv:2007.11150), r²SCAN put the d states of Zn and Cd 1.6 to 3.2 eV too high.", "Energies are from the valence-band top, and states are counted down to −12 eV, or −17 for Ba 5p and Cd 4d. A shell may have gaps between its marks, so its centre is a mean and needn't be a level. Weight in a distant band can pull a mark far out, and the centre too.", "The shares of the highest filled and the lowest empty state are means over any states that are degenerate with them. Those within 0.3 eV can differ, since a flatter band nearby can outweigh that state.", "The rest of the states lies in shells that aren't named, such as most elements' outer s, or in no orbital, as between the atoms. Most metals' empty p shells aren't projected on, so their neighbours' counts and shares take in part of that weight.", "The empty d shell of Ba is projected on for the shares, and not for the counts.", "The d shells of Ba and La are wide enough to take in part of the neighbours' states, so their weight in the filled states can be too high.", "The f shell of La is empty in the free atom, so its count is mixed in from other states, and its weight in the filled states depends much on the projection.", "r²SCAN puts the empty f levels of La too low, so their share of the lowest empty states can be too high.", "These states are calculated without spin–orbit coupling, which would split Ba 5p and Ta 5d.", "The remaining notes are on the crystal's structure and ground state.", "In a wide-gap oxide of Ti, V, Nb, Ta, Mo or W, the gap in r²SCAN is typically 0 to 15% below the measured edge of absorption, by our tests."], "values": {"filled_shells": {"Ba 5p": {"electrons_per_atom": 5.9, "centre_eV": -10.44, "lower_mark_eV": -10.6, "upper_mark_eV": -9.0}, "La 5d": {"electrons_per_atom": 1.2, "centre_eV": -2.55, "lower_mark_eV": -4.6, "upper_mark_eV": -1.0}, "La 4f": {"electrons_per_atom": 0.2, "centre_eV": -1.7, "lower_mark_eV": -3.6, "upper_mark_eV": -0.6}, "Cd 4d": {"electrons_per_atom": 9.9, "centre_eV": -6.38, "lower_mark_eV": -6.6, "upper_mark_eV": -4.6}, "Ta 5d": {"electrons_per_atom": 2.4, "centre_eV": -3.37, "lower_mark_eV": -4.8, "upper_mark_eV": -2.3}, "O 2p": {"electrons_per_atom": 5.0, "centre_eV": -1.95, "lower_mark_eV": -4.2, "upper_mark_eV": -0.5}}, "shares_within_0.3_eV_of_the_valence_band_top_percent": {"O 2p": 89, "Cd 4d": 6, "Ba 5d": 1, "La 5d": 1, "Ta 5d": 1, "the rest": 3}, "shares_within_0.3_eV_of_the_conduction_band_bottom_percent": {"Ta 5d": 42, "La 4f": 19, "La 5d": 14, "O 2p": 9, "Ba 5d": 4, "the rest": 12}, "shares_of_the_highest_filled_state_percent": {"O 2p": 89, "Cd 4d": 9, "the rest": 2}, "shares_of_the_lowest_empty_state_percent": {"Ta 5d": 48, "La 5d": 15, "La 4f": 10, "O 2p": 7, "Ba 5d": 3, "the rest": 17}}, "structure": {"cell": {"a": 10.1, "b": 5.89, "c": 5.916, "beta": 124.93}, "sites": [["Ba", "2a", 0, 0, 0], ["La", "2a", 0.498, 0, 0.4728], ["Cd", "2a", 0.2508, 0, 0.7444], ["Ta", "2a", 0.7494, 0, 0.2474], ["O", "2a", 0.5193, 0, 0.899], ["O", "2a", 0.9775, 0, 0.545], ["O", "4b", 0.1904, 0.2793, 0.4349], ["O", "4b", 0.2966, 0.2463, 0.0833]], "relaxed_in": "r²SCAN", "starting_structure": "a calculated one from the Alexandria database"}, "ground_state": {"method": "r²SCAN", "program": "our DFT code", "energy_above_hull_meV_per_atom": 32, "magnetic_order": "none"}, "notes_on_the_results": {"notes": ["The highest energy at which Ba 5p holds most of the states is −10.18 eV, and the next band begins 3.40 eV above that."]}, "run_times": {"this_property": ["Our DFT code, r²SCAN single point with density of states, 2 runs (10 atoms, 6×6×6 k-mesh, 13×13×13 k-mesh for the density of states): 65 to 79 s each on 16 vCPUs (Intel Xeon).", "Of these, the runs added for the analysis of the shells (methods run: r²SCAN) used 21 vCPU-minutes.", "Of these, the runs added for the analysis of the band edges (methods run: r²SCAN) used 17 vCPU-minutes.", "A calculation may also rest on runs that weren't added for it."]}}